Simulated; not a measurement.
{"formula": "KIO3", "space_group": "R3m", "property": "relaxed structure and ground state", "method": {"name": "revPBE+D3", "program": "dft", "in_general": "The crystal is relaxed with density functional theory in a plane-wave PAW code, using revPBE+D3, with spin. That is revPBE, a GGA functional, with the D3(BJ) correction for dispersion forces. DFT starts from a learned potential's guess (PET-MAD or PET-OMat) where that lies near the starting structure, and from the starting structure too where the guess goes far. A few collinear magnetic orders are tried wherever a moment survives, and the relaxation keeps the starting symmetry unless such an order lowers it. All this is at 0 K, for perfectly ordered crystals, without zero-point energy, spin–orbit coupling or a Hubbard U.", "caveats": ["At room temperature the crystal is triclinic, so a measurement may be of that form and not of this one."]}, "values": {"volume_Å3_per_atom": 18.13, "density_g_per_cm3": 3.92, "formation_energy_eV_per_atom": -0.952, "band_gap_eV": 2.44, "least_direct_gap_eV": 2.44, "magnetic_order": "none"}, "structure": {"cell": {"a": 6.265, "c": 8.001}, "sites": [["K", "3a", 0, 0, 0], ["I", "3a", 0, 0, 0.4983], ["O", "9b", 0.1502, 0.8498, 0.3907]], "relaxed_in": "revPBE+D3", "starting_structure": "a calculated one from the Materials Project", "before_relaxation": {"space_group": "R3m", "cell": {"a": 6.203, "c": 7.864}, "sites": [["K", "3a", 0, 0, 0], ["I", "3a", 0, 0, 0.4985], ["O", "9b", 0.1488, 0.8512, 0.3883]]}}, "notes_on_the_results": {"notes": ["Relaxed KIO₃: space group R3m, 5 atoms in the primitive cell, 18.13 Å³ per atom, 3.92 g/cm³", "Neighbours: K has 12 O (3 at 2.97, 6 at 3.17 and 3 at 3.53 Å) [KO₁₂ cuboctahedron]. I has 3 O at 1.84 Å [IO₃ trigonal pyramid]. O has 1 I at 1.84 Å and 4 K (1 at 2.97, 2 at 3.17 and 1 at 3.53 Å). The shortest K–I distance is 3.85 Å.", "Formation energy: −0.952 eV per atom, from bcc K (space group Im-3m), solid I₂ (space group Cmce) and O₂ molecules.", "Magnetism: no moments survive from a start with parallel spins.", "Band gap (revPBE+D3): 2.44 eV, direct, at the zone-boundary point k = (0, 0, 1.5). Here k is in the reciprocal axes of the conventional cell."]}, "run_times": {"this_calculation": ["revPBE+D3 single point, 2 runs (5 atoms): 3 s (108 k-points, spin-polarised) and 4 s (500 k-points) on 4 vCPUs (AMD EPYC).", "revPBE+D3 relaxation (5 atoms, 108 k-points, 7 steps): 6 s on 4 vCPUs (AMD EPYC).", "revPBE+D3 single point with band energies, 2 runs (5 atoms, 108 k-points): 3 s (bands at 10 k-points) and 5 s (bands at 102 k-points) on 4 vCPUs (AMD EPYC).", "s-dftd3, D3 dispersion energies at several volumes (5 atoms): 1 s on 4 vCPUs (AMD EPYC).", "Together these used 88 vCPU-seconds."]}}